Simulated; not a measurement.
{"formula": "Tl5LaBr8", "space_group": "I-4", "property": "electric field gradients and quadrupole couplings", "method": {"name": "r²SCAN+rVV10", "program": "dft", "known_error": "In our tests on 74 crystals, 83 quadrupole couplings of various elements lay typically 10% from the measured ones, and within 25% four times in five, though small ones can be far off."}, "notes": ["The gradients are for atoms at rest. Vzz is the tensor's principal value of largest size. A coupling is the size of eQVzz/h, for the isotope's tabulated quadrupole moment Q (Stone, IAEA, INDC(NDS)-0833, 2021). A site's number counts its element's sites in the structure's order.", "Spin–orbit coupling is left out, which can move the gradients at and beside Tl. In our tests it moved some heavy elements' by next to nothing, and Bi's in Bi₂Se₃ by over half.", "We haven't compared a gradient at Tl1 and Tl2 with measurement, so the known error doesn't cover it.", "The remaining notes are on the crystal's structure and ground state.", "Without spin–orbit coupling, the gap in r²SCAN+rVV10 of a halide of Tl or Pb is typically about 10% too narrow.", "With spin–orbit coupling a gap in r²SCAN+rVV10 is usually too narrow, so it needn't be nearer the real one than the gap without."], "structure": {"cell": {"a": 9.593, "c": 9.794}, "sites": [["Tl", "2a", 0, 0, 0], ["Tl", "8g", 0.1166, 0.2581, 0.6397], ["La", "2c", 0, 0.5, 0.25], ["Br", "8g", 0.0689, 0.3298, 0.983], ["Br", "8g", 0.073, 0.199, 0.3189]], "relaxed_in": "r²SCAN+rVV10", "starting_structure": "a calculated one from the Alexandria database"}, "values": {"sites": {"Tl1": {"Vzz_1e21_V_per_m2": 15.6, "asymmetry": 0.0}, "Tl2": {"Vzz_1e21_V_per_m2": 5.2, "asymmetry": 0.78}, "La": {"Vzz_1e21_V_per_m2": 0.65, "asymmetry": 0.0, "isotope": "139La", "quadrupole_coupling_size_MHz": 3.24, "highest_NQR_line_MHz": 0.695}, "Br1": {"Vzz_1e21_V_per_m2": 6.55, "asymmetry": 0.73, "Vzz_axis": "at 15° to its shortest bond (to La)", "isotope": "79Br", "quadrupole_coupling_size_MHz": 48.9, "highest_NQR_line_MHz": 26.6}, "Br2": {"Vzz_1e21_V_per_m2": 5.06, "asymmetry": 0.62, "Vzz_axis": "at right angles to c (towards a neighbouring La)", "isotope": "79Br", "quadrupole_coupling_size_MHz": 37.7, "highest_NQR_line_MHz": 20.1}}}, "ground_state": {"method": "r²SCAN+rVV10", "program": "dft", "energy_above_hull_meV_per_atom": 16, "magnetic_order": "none"}, "notes_on_the_results": {"notes": ["By Löwdin's projections, Br1's p orbital along the axis of Vzz holds 1.75 electrons, and the two across it 1.80 each on average; Br2's p orbital along the axis of Vzz holds 1.76 electrons, and the two across it 1.80 each on average. These counts move charge from anions to cations, so they compare only between sites with like neighbours, and to about 0.03 electron. In our tests an imbalance of under 0.2 electron followed the gradient poorly."]}, "run_times": {"this_property": ["r²SCAN+rVV10 single point with electric field gradients (14 atoms, 96 k-points): 44 s on 4 vCPUs (Intel Xeon).", "r²SCAN+rVV10 single point (14 atoms, 96 k-points): 53 s on 4 vCPUs (Intel Xeon).", "Together these used 6.5 vCPU-minutes."]}}